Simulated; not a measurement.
{"formula": "Na2Cu2PuS4", "space_group": "C2/m", "property": "orbital make-up of the electronic states", "method": {"name": "r²SCAN, with Löwdin's projections of the states", "program": "our DFT code", "known_error": "In our tests on 61 crystals, our DFT code and VASP agreed within 0.05 eV on a centre and 1 point on a share nine times in ten, but another choice of orbitals often changes a share by 10 to 60% of itself, and typically moves a centre by 0.1 eV, or by 0.3 for an early metal's d and 0.7 for a metal's p."}, "notes": ["Our DFT code projects the states on free atoms' orbitals, made orthogonal by Löwdin's method, and our own script averages over energy, so counts and shares are approximate.", "A shell's centre is the mean energy of the middle 80% of its filled states, over all its element's atoms, and its marks are the means around their 10% and 90% points. Its count includes its share of the bonds, so a formally empty shell has one too.", "Energies are from the valence-band top, and states are counted down to −12 eV, or −17 for Pu 6d and S 3p. A shell may have gaps between its marks, so its centre is a mean and needn't be a level. Weight in a distant band can pull a mark far out, and the centre too.", "In reality the 5f states of Pu are much changed by spin–orbit coupling and by correlation, which are left out, so their figures are only a rough guide.", "The shares of the highest filled and the lowest empty state are means over any states that are degenerate with them. Those within 0.3 eV can differ, since a flatter band nearby can outweigh that state.", "The rest of the states lies in shells that aren't named, such as most elements' outer s, or in no orbital, as between the atoms. Most metals' empty p shells aren't projected on, so their neighbours' counts and shares take in part of that weight.", "The d shell of Pu is wide enough to take in part of the neighbours' states, so its weight in the filled states can be too high.", "The remaining notes are on the crystal's structure and ground state.", "A partly filled 5f shell has several states in r²SCAN, and a calculation can end in one that is up to 0.1 eV per atom above the lowest, with another gap and another ranking of the magnetic orders.", "r²SCAN puts the filled 5f levels of plutonium too high and the empty ones too low, so the real gap may be much wider than r²SCAN's.", "r²SCAN can choose the wrong magnetic order, or give one to a crystal that really has none."], "caution": "The crystal's structure or ground state is in some doubt; see the notes after the results.", "structure": {"cell": {"a": 14.076, "b": 3.864, "c": 7.208, "beta": 114.01}, "sites": [["Na", "4i", 0.135, 0, 0.5635], ["Cu", "4i", 0.3173, 0, 0.0142], ["Pu", "2a", 0, 0, 0], ["S", "4i", 0.2095, 0, 0.1956], ["S", "4i", 0.4869, 0, 0.2515]], "relaxed_in": "r²SCAN", "starting_structure": "a calculated one from the Alexandria database"}, "values": {"filled_shells": {"Cu 3d": {"electrons_per_atom": 9.7, "centre_eV": -2.17, "lower_mark_eV": -3.9, "upper_mark_eV": -0.8}, "Pu 6d": {"electrons_per_atom": 2.5, "centre_eV": null, "lower_mark_eV": null, "upper_mark_eV": -1.4}, "Pu 5f": {"electrons_per_atom": 5.1, "centre_eV": -1.46, "lower_mark_eV": -2.9, "upper_mark_eV": -0.6}, "S 3p": {"electrons_per_atom": 4.8, "centre_eV": -3.19, "lower_mark_eV": -4.9, "upper_mark_eV": -0.9}}, "shares_within_0.3_eV_of_the_valence_band_top_percent": {"Cu 3d": 38, "S 3p": 37, "Pu 5f": 22, "Pu 6d": 2, "the rest": 2}, "shares_within_0.3_eV_of_the_conduction_band_bottom_percent": {"Pu 5f": 74, "S 3p": 17, "Cu 3d": 5, "Pu 6d": 1, "the rest": 3}, "shares_of_the_highest_filled_state_percent": {"S 3p": 48, "Cu 3d": 46, "Pu 6d": 6, "the rest": 1}, "shares_of_the_lowest_empty_state_percent": {"Pu 5f": 81, "S 3p": 12, "Cu 3d": 4, "the rest": 3}}, "ground_state": {"method": "r²SCAN", "program": "our DFT code", "energy_above_hull_meV_per_atom": 0, "magnetic_order": "antiferromagnetic"}, "notes_on_the_results": {"notes": ["Part of Pu 6d lies far down, among the s bands, which pull its lower mark down to −13.0 eV, and can pull its centre too, which comes out at −5.24 eV, so neither is given as a value.", "The remaining notes are on the crystal's structure and ground state.", "The ground state's moments on plutonium are the spins alone, without the orbital moments that spin–orbit coupling brings. The real moments on plutonium, and their order, may be quite different, or they may vanish."]}, "run_times": {"this_property": ["Our DFT code, r²SCAN single point with density of states (18 atoms, 5×5×5 k-mesh, 720-point k-mesh for the density of states, spin-polarised): 3.4 min on 16 vCPUs (Intel Xeon)."]}}